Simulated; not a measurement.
{"formula": "Rb2ScInBr6", "space_group": "R-3", "property": "relaxed structure and formation energy", "method": {"name": "r²SCAN+rVV10", "program": "dft"}, "notes": ["A learned potential took the relaxation's first steps, and DFT finished it. No distortion of lower symmetry was looked for, except any that an order of spins or orbitals brings, so the crystal may be unstable against one.", "The hull is built from a list of measured and predicted phases of these elements, in the same method. Most of those were relaxed by a learned potential and then loosely by DFT, which in a few left the potential's cell as it was.", "In our tests the cohesive energies of 22 transition metals missed by 0.4 eV per atom on average, and a compound carries its elements' errors in proportion.", "The formation energy is relative to bcc Rb, hcp Sc (ferromagnetic in r²SCAN+rVV10, unlike the real metal; the moments lower that metal by about 40 meV per Sc atom), fcc In and solid Br₂.", "The gap of a halide in r²SCAN+rVV10 is typically 25 to 35% too narrow, by our tests."], "structure": {"cell": {"a": 8.236, "c": 17.968}, "sites": [["Rb", "6c", 0, 0, 0.2485], ["Sc", "3a", 0, 0, 0], ["In", "3b", 0, 0, 0.5], ["Br", "18f", 0.0449, 0.4363, 0.7508]], "relaxed_in": "r²SCAN+rVV10", "before_relaxation": {"source": "a calculated one from the Alexandria database", "space_group": "R-3", "cell": {"a": 8.308, "c": 19.14}, "sites": [["Rb", "6c", 0, 0, 0.2365], ["Sc", "3a", 0, 0, 0], ["In", "3b", 0, 0, 0.5], ["Br", "18f", 0.0438, 0.4397, 0.7471]]}}, "values": {"formation_energy_eV_per_atom": -1.729, "energy_above_hull_meV_per_atom": 36, "cohesive_energy_eV_per_atom": 3.47, "band_gap_eV": 2.4, "gap_is_direct": false, "least_direct_gap_eV": 2.42, "density_g_per_cm3": 3.82, "volume_Å3_per_atom": 35.19, "magnetic_order": "none", "dimensions_of_bonding": 3, "is_polar": false, "nearest_neighbours_Å": {"Sc–Br": 2.65, "In–Br": 3.16, "Rb–Br": 3.42}, "neighbours": {"Rb": "9 Br (3 at 3.42, 3 at 3.67 and 3 at 4.12 Å) [3 more Br at 4.84 Å]", "Sc": "6 Br at 2.65 Å [ScBr₆ octahedron]", "In": "6 Br at 3.16 Å [InBr₆ octahedron, angles 80 to 100°]", "Br": "1 Sc at 2.65 Å, 1 In at 3.16 Å and 3 Rb (1 at 3.42, 1 at 3.67 and 1 at 4.12 Å)"}, "lowest_mixture_of_other_formulas": [{"formula": "Rb3Sc2Br9", "space_group": "P6_3/mmc", "share_of_atoms": 0.467, "formation_energy_eV_per_atom": -2.017, "structure_is_from": "the Materials Project"}, {"formula": "Rb3ScBr6", "space_group": "Pnma", "share_of_atoms": 0.333, "formation_energy_eV_per_atom": -2.027, "structure_is_by_analogy": true}, {"formula": "InBr", "space_group": "Cmcm", "share_of_atoms": 0.2, "formation_energy_eV_per_atom": -0.741, "structure_is_from": "the Materials Project"}], "energy_above_that_mixture_meV_per_atom": 36}, "notes_on_the_results": {"notes": ["Through its 6 Br, Sc shares corners with 6 In. Through its 6 Br, In shares corners with 6 Sc. That count leaves out Rb.", "Another structure of this formula, one from the Materials Project in space group Fm-3m, lies 32 meV per atom above the crystal.", "No moments survive from a start with parallel spins.", "The band gap is indirect, from the zone-boundary point k = (0.5, 0, 0.5) to the zone-boundary point k = (0, 0, 1.5). The least direct gap lies at the zone-boundary point k = (0.5, 0, 0.5). Here k is in the reciprocal axes of the conventional cell."], "on_the_method": {"known_error": "On compounds with a large volume per atom in our tests, it missed measured formation enthalpies by 0.06 eV per atom and volumes by 1.7% on average. Its competing phases and elements may have used any of our builds. Put on one zero, their energies agreed within 0.13 meV per atom in nine of ten, but about one magnetic run in fifty ended in another state."}}, "run_times": {"relaxation_and_ground_state": ["The learned potential PET-MAD, first guess at the structure, which DFT may not use (10 atoms): 8 s on 4 vCPUs (AMD EPYC).", "r²SCAN+rVV10 single point (10 atoms, 3×3×3 k-mesh, spin-polarised): 8 s on 4 vCPUs (Intel Xeon).", "r²SCAN+rVV10 relaxation (10 atoms, 3×3×3 k-mesh, 6 steps): 14 s on 4 vCPUs (Intel Xeon).", "r²SCAN+rVV10 relaxation (10 atoms, 5×5×5 k-mesh, 2 steps): 9 s on 16 vCPUs (Intel Xeon).", "r²SCAN+rVV10 single point with band energies (10 atoms, 3×3×3 k-mesh, bands at 48 k-points): 8 s on 16 vCPUs (Intel Xeon).", "r²SCAN+rVV10 single point with band energies (10 atoms, 3×3×3 k-mesh, bands at 27 k-points): 11 s on 4 vCPUs (Intel Xeon).", "Together these used 7.3 vCPU-minutes."]}}